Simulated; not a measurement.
{"formula": "LaCo2B2", "space_group": "I4/mmm", "property": "Bader charges", "method": {"name": "r²SCAN, with Bader's analysis of the density", "program": "our DFT code", "known_error": "In our tests on over 100 crystals, our DFT code's and VASP's mean charges of an element differed by 0.01 e in the median, and by about 0.3 e at most, in perchlorates, where our DFT code's match a calculation with all the electrons."}, "notes": ["A Bader charge is not an oxidation state: in a salt it's usually smaller, and in an alloy it also counts how the atoms share the space.", "Our own script averages the atoms' charges, and gives any maximum of the density on a bond between two like atoms of a non-metal or metalloid to those atoms.", "Electrons between the atoms, as in an electride, count as an atom's unless the density has a maximum there."], "caution": "The crystal's structure or ground state is in some doubt; see the notes after the results.", "structure": {"cell": {"a": 3.58, "c": 10.29}, "sites": [["La", "2a", 0, 0, 0], ["Co", "4d", 0, 0.5, 0.25], ["B", "4e", 0, 0, 0.3306]], "relaxed_in": "r²SCAN", "starting_structure": "a calculated one from the Materials Project"}, "values": {"mean_charges_e": {"La": 1.53, "Co": -0.15, "B": -0.61}, "mean_basin_volumes_Å3": {"La": 20.4, "Co": 11.4, "B": 11.3}}, "ground_state": {"method": "r²SCAN", "program": "our DFT code", "energy_above_hull_meV_per_atom": 0, "magnetic_order": "none"}, "notes_on_the_results": {"notes": ["The remaining notes are on the crystal's structure and ground state.", "Learned potentials relaxed some other structures of this formula and put them higher, and DFT didn't calculate them, so one may still be lower."]}, "run_times": {"this_property": ["Our DFT code, r²SCAN single point with Bader charges (5 atoms, 1,600 k-points): 15 s on 4 vCPUs (Intel Xeon)."]}}